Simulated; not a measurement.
{"formula": "Ba5SnTe6", "space_group": "C2/m", "property": "point defect", "of": {"defect": "interstitial Te"}, "method": {"name": "HSE06 supercell at one k-point, with the atoms held where r²SCAN+rVV10 left them after a search in PBEsol, and corrected for its size", "program": "VASP 6.6.1, with our DFT code for the band gap and the permittivities, and pydefect 0.10.1 for the correction"}, "notes": ["Charges from +4 to −2 were calculated, in a supercell of 48 atoms whose images lie 12.9 Å apart. There, at one mean-value k-point, away from Γ, VASP relaxed 24 defect structures with PBEsol, and then, with r²SCAN+rVV10, the best at each charge that the defect held. A relaxation stops, often at its first step in the second functional, once it is predicted to gain under 4 meV more in the first or 8 meV in the second, and that gain is counted. One that runs out of steps may have up to 50 meV left. The size correction (after Kumagai and Oba) uses a static permittivity of 24 to 33 by axis.", "Only its likeliest places were calculated, so a lower one may have been missed. Only the nearest neighbours are listed, so longer bonds may be left out.", "The remaining notes are on the crystal's structure and ground state.", "The gap in r²SCAN+rVV10 is typically 20 to 30% too narrow, by our tests.", "With spin–orbit coupling a gap in r²SCAN+rVV10 is usually too narrow, so it needn't be nearer the real one than the gap without."], "caution": "Some of these results are doubtful; see the notes after them.", "structure": {"cell": {"a": 8.472, "b": 14.67, "c": 8.472, "beta": 109.51}, "sites": [["Ba", "2a", 0, 0, 0], ["Ba", "4g", 0, 0.3315, 0], ["Ba", "4h", 0, 0.1661, 0.5], ["Sn", "2d", 0, 0.5, 0.5], ["Te", "4i", 0.2618, 0, 0.7429], ["Te", "8j", 0.2403, 0.34, 0.7414]], "relaxed_in": "r²SCAN+rVV10", "starting_structure": "a calculated one from the Alexandria database"}, "values": {"host_band_gap_eV": 2.3, "stable_charges": [4, 2, 0, -2], "further_charges_may_be_stable": true, "transition_levels": [{"charges": "+4/+2", "above_valence_band_eV": 0.29, "below_conduction_band_eV": 2.01}, {"charges": "+2/0", "above_valence_band_eV": 0.61, "below_conduction_band_eV": 1.68}, {"charges": "0/-2", "above_valence_band_eV": 1.92, "below_conduction_band_eV": 0.38}]}, "ground_state": {"method": "r²SCAN+rVV10", "program": "our DFT code", "energy_above_hull_meV_per_atom": 37, "magnetic_order": "none"}, "notes_on_the_results": {"notes": ["VASP then ran HSE06 on eight of the defect's structures and on the perfect cell, with the atoms held. Those are the states that were stable in r²SCAN or might become so, and the hybrid hasn't tested any other charge. The valence-band top is the perfect cell's highest level, moved by r²SCAN's step from its k-point to the true top, and the gap of 2.3 eV is HSE06's by our DFT code. These values leave out spin–orbit coupling, which narrows the ground state's gap by 0.13 eV.", "As the Fermi level rises through the gap, the defect's charge goes from +4 to +2, then 0, then −2. (+4/+2) lies 0.29 eV above the valence-band top and 2.01 eV below the conduction-band bottom. It takes more than one electron at once (negative U), and there the charge +3 lies 0.11 eV higher. (+2/0) lies 0.61 eV above the valence-band top and 1.68 eV below the conduction-band bottom. It takes more than one electron at once, but there the charge +1 lies 0.07 eV higher, so near that a negative U isn't shown. (0/−2) lies 1.92 eV above the valence-band top and 0.38 eV below the conduction-band bottom. It takes more than one electron at once (negative U), and there the charge −1 lies 0.24 eV higher.", "Counting from the valence-band top, the study from r²SCAN+rVV10's energies, in the same gap, has (+4/+2) at 0.31 eV; (+2/+1) at 0.60 eV; (+1/0) at 0.62 eV; (0/−2) at 1.85 eV.", "At a charge of −2, it has 1 Sn at 2.65 Å and 2 Ba at 3.45 to 3.68 Å, and one Sn atom has moved 1.8 Å away from it. At a charge of 0, it has 1 Te at 2.76 Å, 1 Sn at 2.98 Å and 1 Ba at 3.24 Å, and one Te atom has moved 1.3 Å away from it. At a charge of +2, it has 1 Sn at 2.80 Å, 2 Te at 2.94 Å and 1 Ba at 3.31 Å, and one Sn atom has moved 1.1 Å away from it. At a charge of +4, it has 3 Te at 2.88 to 2.92 Å and 1 Sn at 2.90 Å, and one Sn atom has moved 1.1 Å away from it.", "That near the valence-band top, and at so high a charge, (+4/+2) may not lie in the gap at all, given the error of the correction for the cell's size. The search stops at a charge of +4, though the defect has more electrons to lose. So a level may be missing where the Fermi level is low.", "In the study in r²SCAN, the last hole at a charge of +4 is bound hardly more deeply, if at all, than one that traps itself in the perfect crystal, which gains perhaps 0.27 eV with its self-interaction avoided. So it may belong or pass to the host, and that charge may not be stable."], "on_the_method": {"known_error": "This sort of defect wasn't checked systematically, but donors' levels deeper than 0.1 eV were 0.3 eV from measured ones on average, and anion vacancies' 0.5 eV."}}, "run_times": {"this_property": ["Our DFT code, r²SCAN single point, 2 runs (12 atoms): 12 s (3×3×3 k-mesh) and 26 s (84 k-points) on 4 vCPUs (AMD EPYC).", "Our DFT code, r²SCAN single point with band energies, 2 runs (12 atoms, 3×3×3 k-mesh): 12 s (bands at 37 k-points) and 16 s (bands at 52 k-points) on 16 vCPUs (AMD EPYC).", "Our DFT code, r²SCAN single point with band energies (12 atoms, 3×3×3 k-mesh, bands at 10 k-points): 16 s on 4 vCPUs (AMD EPYC).", "Our DFT code, HSE06 single point with band energies, 2 runs (12 atoms, 3×3×3 k-mesh): 2.9 min (bands at 1 k-point) and 3.9 min (bands at 4 k-points) on 16 vCPUs (AMD EPYC).", "Our DFT code, r²SCAN single point with band energies (12 atoms, 36 k-points, bands at 4 k-points): 23 s on 4 vCPUs (AMD EPYC).", "Our DFT code, r²SCAN DFPT Γ-point phonons, permittivity and Born charges with their ground state (12 atoms, 32 k-points, further k-points of its own for the field's response): 67 s on 16 vCPUs (AMD EPYC).", "Our DFT code, r²SCAN DFPT Γ-point phonons with their ground state (12 atoms, 5×5×5 k-mesh): 1.8 min on 16 vCPUs (AMD EPYC).", "pydefect, finite-size charge corrections, 40 runs: 2 to 3 s each on 4 vCPUs, summing to 85 s.", "Its runs, timed or not, include those on the perfect crystal, and the semilocal search for the defect's structures."]}}